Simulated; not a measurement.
{"formula": "HfOSe", "space_group": "P2_13", "property": "band gap", "method": {"name": "HSE06, without phonons or spin–orbit coupling, but for the values that name the coupling", "program": "dft", "known_error": "In our tests on 150 semiconductors to which it gave 1 to 4 eV, HSE06 missed the measured gap by 0.3 eV on average, and was up to about 1 eV too narrow in ionic ones."}, "notes": ["HSE06's band edges were sought on its k-mesh, at points where the ground state's bands lie at or near their edges, and where its own levels pointed to a narrower gap. So a place that symmetry doesn't fix is usually taken from those bands, and is only rough.", "The change that spin–orbit coupling makes to the gap is from HSE06 made self-consistent with it.", "In our tests on 16 gaps under 4 eV, HSE06 with the coupling was 0.2 eV narrower than measured on average, and it can be 1 eV narrower in an ionic crystal.", "Coordinates of k are in the reciprocal axes of the conventional cell."], "structure": {"cell": {"a": 5.806}, "sites": [["Hf", "4a", 0.3269, 0.3269, 0.3269], ["O", "4a", 0.9002, 0.9002, 0.9002], ["Se", "4a", 0.5902, 0.5902, 0.5902]], "relaxed_in": "r²SCAN", "starting_structure": "a calculated one from the Alexandria database"}, "values": {"band_gap_eV": 3.4, "gap_type": "indirect", "valence_top_at": "Γ", "conduction_bottom_at": "near k = (0.37, 0.37, 0.37)", "least_direct_gap_eV": 4.16, "least_direct_gap_at": "near k = (0.15, 0.07, 0.01)", "band_gap_with_spin_orbit_eV": 3.19, "least_direct_gap_with_spin_orbit_eV": 3.92}, "ground_state": {"method": "r²SCAN", "program": "dft", "energy_above_hull_meV_per_atom": 65, "band_gap_eV": 2.8, "band_gap_with_spin_orbit_eV": 2.6, "magnetic_order": "none"}, "run_times": {"this_property": ["HSE06 single point with band energies, 2 runs (12 atoms): 30 s (3×3×3 k-mesh, bands at 3 k-points) and 38 s (54 k-points, bands at 4 k-points) on 16 vCPUs (AMD EPYC).", "HSE06+SOC single point with band energies (12 atoms, 3×3×3 k-mesh, bands at 3 k-points): 1.9 min on 32 vCPUs (AMD EPYC).", "Together these used 77 vCPU-minutes."]}}